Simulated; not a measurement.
{"formula": "MgCdIn2Cl6", "space_group": "P4mm", "property": "relaxed structure and formation energy", "method": {"name": "r²SCAN+rVV10", "program": "dft"}, "notes": ["The hull is built from a list of measured and predicted phases of these elements, in the same method. Most of those were relaxed by a learned potential and then loosely by DFT, which in a few left the potential's cell as it was.", "A label such as Cl1 counts that element's sites, in the structure's order.", "The formation energy is relative to hcp Mg, hcp Cd, fcc In and Cl₂ molecules.", "Our list of phases has no other structure of this formula, so none was compared.", "The gap of a halide in r²SCAN+rVV10 is typically 25 to 35% too narrow, by our tests."], "caution": "Some of these results are doubtful; see the notes after them.", "structure": {"cell": {"a": 7.143, "c": 5.076}, "sites": [["Mg", "1a", 0, 0, 0], ["Cd", "1b", 0.5, 0.5, 0.0028], ["In", "2c", 0.5, 0, 0.5641], ["Cl", "1a", 0, 0, 0.4874], ["Cl", "1b", 0.5, 0.5, 0.496], ["Cl", "4d", 0.2434, 0.2434, 0.9727]], "relaxed_in": "r²SCAN+rVV10", "before_relaxation": {"source": "a calculated one from the Alexandria database", "space_group": "P4mm", "cell": {"a": 6.92, "c": 6.125}, "sites": [["Mg", "1a", 0, 0, 0], ["Cd", "1b", 0.5, 0.5, 0.0138], ["In", "2c", 0.5, 0, 0.5392], ["Cl", "1a", 0, 0, 0.3812], ["Cl", "1b", 0.5, 0.5, 0.4156], ["Cl", "4d", 0.2443, 0.2443, 0.8771]]}}, "values": {"formation_energy_eV_per_atom": -1.464, "energy_above_hull_meV_per_atom": 44, "cohesive_energy_eV_per_atom": 3.09, "band_gap_eV": 2.92, "gap_is_direct": false, "least_direct_gap_eV": 3.21, "density_g_per_cm3": 3.71, "volume_Å3_per_atom": 25.9, "magnetic_order": "none", "dimensions_of_bonding": 3, "is_polar": true, "nearest_neighbours_Å": {"Mg–Cl": 2.46, "Cd–Cl": 2.5, "In–Cl": 3.27}, "neighbours": {"Mg": "6 Cl (4 at 2.46, 1 at 2.47 and 1 at 2.60 Å) [MgCl₆ octahedron, angles 87 to 93°]", "Cd": "6 Cl (1 at 2.50, 1 at 2.57 and 4 at 2.60 Å) [CdCl₆ octahedron, angles 87 to 93°]", "In": "8 Cl (4 at 3.27 and 4 at 3.59 Å) [4 more Cl at 3.92 Å]", "Cl1": "2 Mg at 2.47 and 2.60 Å (180° apart) and 4 In at 3.59 Å", "Cl2": "2 Cd at 2.50 and 2.57 Å (180° apart) and 4 In at 3.59 Å", "Cl3": "1 Mg at 2.46 Å, 1 Cd at 2.60 Å and 2 In at 3.27 Å"}, "lowest_mixture_of_other_formulas": [{"formula": "CdInCl3", "space_group": "Pnma", "share_of_atoms": 0.5, "formation_energy_eV_per_atom": -1.271, "structure_is_by_analogy": true}, {"formula": "MgInCl3", "space_group": "Pnma", "share_of_atoms": 0.5, "formation_energy_eV_per_atom": -1.744, "structure_is_by_analogy": true}], "energy_above_that_mixture_meV_per_atom": 44}, "notes_on_the_results": {"notes": ["DFT reaches this structure both by itself and after a learned potential has taken the relaxation's first steps. No distortion of lower symmetry was looked for, except any that an order of spins or orbitals brings, so the crystal may be unstable against one.", "The crystal's relaxation moved far from the starting structure.", "Through its 6 Cl, Mg shares faces with 4 In, and corners with 2 Mg (Mg–Cl–Mg 180°), 4 Cd and 4 In. Through its 6 Cl, Cd shares faces with 4 In, and corners with 4 Mg, 2 Cd (Cd–Cl–Cd 180°) and 4 In. Through its 8 Cl, In shares faces with 2 Mg, 2 Cd and 4 In, and corners with 2 Mg, 2 Cd and 4 In.", "No moments survive from a start with parallel spins.", "The band gap is indirect, from M to Γ. The least direct gap lies at Γ."], "on_the_method": {"known_error": "On compounds with a large volume per atom in our tests, it missed measured formation enthalpies by 0.06 eV per atom and volumes by 1.7% on average. Its competing phases and elements may have used any of our builds. Put on one zero, their energies agreed within 0.13 meV per atom in nine of ten, but about one magnetic run in fifty ended in another state."}}, "run_times": {"relaxation_and_ground_state": ["The learned potential PET-MAD, first guess at the structure, which DFT may not use (10 atoms): 11 s on 4 vCPUs (Intel Xeon).", "r²SCAN+rVV10 single point, 2 runs (10 atoms, spin-polarised): 19 s (36 k-points) and 22 s (48 k-points) on 4 vCPUs (Intel Xeon).", "r²SCAN+rVV10 relaxation, 3 runs (10 atoms): from 11 s (24 k-points, 2 steps) to 28 s (24 k-points, 8 steps) on 4 vCPUs (Intel Xeon), summing to 65 s.", "r²SCAN+rVV10 relaxation (10 atoms, 144 k-points, 2 steps): 10 s on 16 vCPUs (Intel Xeon).", "r²SCAN+rVV10 single point with band energies, 2 runs (10 atoms, 48 k-points): 18 s (bands at 15 k-points) and 27 s (bands at 48 k-points) on 4 vCPUs (Intel Xeon).", "Together these used 13 vCPU-minutes."]}}